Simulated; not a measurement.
{"formula": "SrPtWO6", "space_group": "P312", "property": "lattice thermal conductivity", "of": {"temperature_K": 300}, "method": {"name": "the phonons' Boltzmann equation with three-phonon, four-phonon and isotope scattering, and wave-like tunnelling between branches, on forces from r²SCAN", "program": "The DFT code, phono3py 4.13 and FourPhonon 1.3, with our own scripts for the force constants", "known_error": "In our test of r²SCAN near 300 K on 44 crystals that are bonded in three dimensions, it lay typically 13% above single crystals' measured values and 50% above polycrystals', and one in ten was off by a factor of 2."}, "notes": ["The crystal is taken as perfectly ordered, and any mixing of its elements on one kind of site, as in a solid solution, would usually lower the conductivity, and greatly if their masses differ widely.", "The conductivity is a mean over directions, for the perfect lattice as it is at 0 K, whether or not that survives to this temperature.", "The force constants were fitted to the forces in 158 randomly displaced supercells, with Born charges found by perturbation theory with r²SCAN.", "The strongest bonds set the cubic forces' share, which says little of a loosely held atom.", "The carriers' medians are weighted by the heat that each mode carries, and that of the free path needn't be the product of the other two. These medians follow whichever modes still carry the heat, so more scattering can raise them.", "The carriers' speed along a direction is only its part that way, and the figures that name no direction are of the mean.", "Branches are counted from the lowest at each wavevector.", "The phonons' mesh has 1,089 wavevectors, and a listed mode's share of the heat is that of all its equivalent wavevectors together. The modes nearest Γ also stand for the longer waves that the mesh misses, so their shares, and those of the lowest frequencies, depend on the mesh.", "Tunnelling between branches is in the conductivity, and is left out of the shares of the heat and of the medians.", "Wavevectors q are in the reciprocal axes of the conventional cell.", "The values leave out spin–orbit coupling.", "The remaining notes are on the crystal's structure and ground state.", "In our tests on compounds of Rh, Ir, Pd, Pt or Au with oxygen or a halogen, the gap in r²SCAN was typically 30 to 50% narrower than HSE06's, which may itself be too wide.", "With spin–orbit coupling a gap in r²SCAN is usually too narrow, so it needn't be nearer the real one than the gap without."], "structure": {"cell": {"a": 5.254, "c": 5.322}, "sites": [["Sr", "1a", 0, 0, 0], ["Pt", "1d", "1/3", "2/3", 0.5], ["W", "1f", "2/3", "1/3", 0.5], ["O", "6l", 0.3813, 0.0127, 0.2984]], "relaxed_in": "r²SCAN", "starting_structure": "a calculated one from the Alexandria database"}, "values": {"conductivity_W_per_m_K": 4.8, "conductivity_by_axis_W_per_m_K": {"a": 5.8, "b": 5.8, "c": 2.8}, "isotopically_pure_conductivity_W_per_m_K": 4.8, "conductivity_in_100_nm_grains_W_per_m_K": 3.4, "conductivity_by_axis_within_one_100_nm_grain_W_per_m_K": {"a": 4.0, "b": 4.0, "c": 2.1}, "frequency_below_which_heat_is_carried_in_100_nm_grains_cm-1": {"50%": 63, "90%": 168}, "percent_of_heat_by_the_lowest_three_branches_in_100_nm_grains": 79, "lattice_thermal_diffusivity_mm2_per_s": 2.2, "isochoric_heat_capacity_MJ_per_m3_K": 2.22, "heat_carriers": {"median_free_path_nm": 23, "median_speed_km_per_s": 2.2, "median_lifetime_ps": 9.2, "percent_of_heat_capacity_that_carries_half_the_heat": 1.6}, "heat_carriers_along_the_best_direction": {"median_speed_km_per_s": 1.9, "median_lifetime_ps": 9.1, "percent_of_heat_capacity_that_carries_half_the_heat": 0.91}, "heat_carriers_along_the_worst_direction": {"median_speed_km_per_s": 1.3, "median_lifetime_ps": 10, "percent_of_heat_capacity_that_carries_half_the_heat": 1.0}, "frequency_below_which_heat_is_carried_cm-1": {"50%": 53, "90%": 127}, "percent_of_heat_by_frequency_cm-1": {"0 to 50": 48, "50 to 100": 37, "100 to 150": 7, "150 to 200": 1, "200 to 250": 1, "250 to 300": 2, "over 300": 4}, "percent_of_heat_by_branch": {"1": 24, "2": 27, "3": 34, "4": 2, "5": 2, "6": 2, "7 to 27": 9}, "modes_that_carry_the_most_heat": [{"branch": 3, "at": "q = (1/11, 0, 0)", "equivalent_wavevectors": 6, "frequency_cm-1": 35, "speed_km_per_s": 5.2, "lifetime_ps": 57, "percent_of_heat": 10.5}, {"branch": 1, "at": "q = (1/11, 0, 1/9)", "equivalent_wavevectors": 12, "frequency_cm-1": 21, "speed_km_per_s": 2.2, "lifetime_ps": 80, "percent_of_heat": 4.9}, {"branch": 3, "at": "q = (1/11, 0, 1/9)", "equivalent_wavevectors": 12, "frequency_cm-1": 43, "speed_km_per_s": 4.5, "lifetime_ps": 13, "percent_of_heat": 3.2}, {"branch": 2, "at": "q = (1/11, 1/11, 0)", "equivalent_wavevectors": 6, "frequency_cm-1": 30, "speed_km_per_s": 2.6, "lifetime_ps": 66, "percent_of_heat": 2.3}, {"branch": 2, "at": "q = (1/11, 0, 1/9)", "equivalent_wavevectors": 12, "frequency_cm-1": 23, "speed_km_per_s": 2.5, "lifetime_ps": 28, "percent_of_heat": 2.2}, {"branch": 3, "at": "q = (0, 0, 1/9)", "equivalent_wavevectors": 2, "frequency_cm-1": 25, "speed_km_per_s": 3.5, "lifetime_ps": 63, "percent_of_heat": 2.0}, {"branch": 2, "at": "q = (1/11, 0, 0)", "equivalent_wavevectors": 6, "frequency_cm-1": 19, "speed_km_per_s": 2.8, "lifetime_ps": 38, "percent_of_heat": 2.0}, {"branch": 3, "at": "q = (1/11, 1/11, 0)", "equivalent_wavevectors": 6, "frequency_cm-1": 59, "speed_km_per_s": 4.9, "lifetime_ps": 11, "percent_of_heat": 1.3}], "heat_capacity_weighted_anharmonic_linewidth_percent_of_frequency": 1.5, "cubic_forces_at_classical_thermal_displacements_percent_of_harmonic": 16, "four_phonon_percent_of_heat_carrying_phonons_scattering": 4, "tunnelling_percent_of_conductivity": 4}, "ground_state": {"method": "r²SCAN", "program": "dft", "energy_above_hull_meV_per_atom": 115, "magnetic_order": "none"}, "notes_on_the_results": {"notes": ["The conductivity would be 4% higher without four-phonon scattering, and 1% higher in the relaxation-time approximation.", "Our own correction for the longest sound waves, which phono3py's mesh samples poorly, gives 11% of the conductivity.", "The grains' walls are taken to scatter every phonon. The conductivity in grains includes 0.18 W/(m K) of tunnelling, which was calculated again with the walls' scattering added to the modes' widths. The values by axis within one grain include tunnelling.", "Tunnelling isn't calculated again for the mean values without four-phonon scattering and with one isotope of each element, but is held at 0.18 W/(m K).", "By the fitted force constants, the lowest optical mode at Γ is 97 cm⁻¹, moving the atoms mostly along c, with 32% of its kinetic energy on Pt, 29% on Sr, 20% on O and 19% on W; and the lowest mode of the waves that double the cell, at L, is 38 cm⁻¹, moving the atoms mostly perpendicular to c, with 35% of its kinetic energy on W, 30% on Sr, 22% on Pt and 14% on O. Under 40 cm⁻¹ the fit can be off by tens of cm⁻¹, and can hide a weak instability. A mode can be low because its atoms are heavy, so these shares needn't show which atom is held most loosely.", "A separate calculation of its harmonic spectrum, by frozen waves, found no imaginary mode at its own wavevectors."]}, "run_times": {"this_property": ["Drawing of randomly displaced supercells: 1 s on 4 vCPUs (Intel Xeon).", "r²SCAN single point, 160 runs: from 11 s (27 atoms, 12 k-points) to 35 s (45 atoms, 9 k-points) on 4 vCPUs, summing to 50 min.", "r²SCAN single point, 2 runs (45 atoms, 12 k-points): 12 s each on 16 vCPUs (AMD EPYC).", "r²SCAN DFPT permittivity and Born charges with their ground state (9 atoms, 5×5×5 k-mesh, further k-points of its own for the field's response): 9 s on 16 vCPUs (AMD EPYC).", "phono3py and FourPhonon, phonon Boltzmann transport with three-phonon scattering and randomly sampled four-phonon processes, after a fit of force constants to given forces (9 atoms, 1,089 three-phonon q-points): 4.1 min on 16 vCPUs (Intel Xeon).", "Together these used 4.6 vCPU-hours."]}}